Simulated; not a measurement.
{"formula": "CsHgAsO4", "space_group": "P2_1/m", "property": "spin–orbit splittings at the band edges", "method": {"name": "r²SCAN with spin–orbit coupling", "program": "dft", "known_error": "In our tests on 11 semiconductors with no atom heavier than tellurium, r²SCAN's split-off energies were typically 5% under the measured ones (in Carrier and Wei, arXiv:cond-mat/0403409), while its gaps are usually too narrow, and its spin splittings have had only one test against measurement (Sakano et al., arXiv:1205.3005)."}, "notes": ["The bands, and so the gap, were made self-consistent with spin–orbit coupling, with no atom moved.", "The crystal has an inversion, which with time reversal keeps every level twofold, so no band's spins are split.", "Coordinates of k are in the reciprocal axes of the conventional cell.", "The remaining notes are on the crystal's structure and ground state.", "The gap in r²SCAN is typically 20 to 30% too narrow, by our tests."], "caution": "The crystal's structure or ground state is in some doubt; see the notes after the results.", "structure": {"cell": {"a": 5.754, "b": 6.182, "c": 7.899, "beta": 107.44}, "sites": [["Cs", "2e", 0.1996, 0.25, 0.4309], ["Hg", "2e", 0.3043, 0.25, 0.9622], ["As", "2e", 0.7407, 0.25, 0.8331], ["O", "2e", 0.8667, 0.25, 0.6683], ["O", "2e", 0.9619, 0.25, 0.0324], ["O", "4f", 0.4557, 0.5373, 0.1781]], "relaxed_in": "r²SCAN", "starting_structure": "a calculated one from the Alexandria database"}, "values": {"r²SCAN_gap_without_the_coupling_eV": 2.18, "r²SCAN_gap_with_the_coupling_eV": 2.14, "valence_top_at": "near k = (0.39, 0.01, −0.33)", "conduction_bottom_at": "Γ", "valence_spin_splitting_meV": 0, "valence_spin_splitting_coefficient_α_eV_Å": 0, "conduction_spin_splitting_meV": 0, "conduction_spin_splitting_coefficient_α_eV_Å": 0}, "ground_state": {"method": "r²SCAN", "program": "dft", "energy_above_hull_meV_per_atom": 15, "magnetic_order": "none"}, "notes_on_the_results": {"notes": ["Without the coupling, neither edge is a threefold level that lies clear of the other bands, so no split-off energy is given.", "The remaining notes are on the crystal's structure and ground state.", "The crystal lies 15 meV per atom above another structure of this formula, one built by analogy with a form of CsPbAsO₄, in space group P-1."]}, "run_times": {"this_property": ["r²SCAN+SOC single point with band energies (14 atoms, 36 k-points, with a search for the band edges over many further k-points): 23 s on 16 vCPUs (Intel Xeon)."]}}